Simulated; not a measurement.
{"formula": "ScTiGe4", "space_group": "Amm2", "property": "relaxed structure and formation energy", "method": {"name": "r²SCAN", "program": "dft", "known_error": "On alloys and other crystals with few anions or none in our tests, it missed measured formation enthalpies by 0.05 eV per atom and volumes by 1.5% on average. Its competing phases and elements may have used any of our builds. Put on one zero, their energies agreed within 0.13 meV per atom in nine of ten, but about one magnetic run in fifty ended in another state."}, "notes": ["A learned potential took the relaxation's first steps, and DFT finished it. No distortion of lower symmetry was looked for, except any that an order of spins or orbitals brings, so the crystal may be unstable against one.", "The hull is built from a list of measured and predicted phases of these elements, in the same method. Most of those were relaxed by a learned potential and then loosely by DFT, which in a few left the potential's cell as it was.", "In our tests the cohesive energies of 22 transition metals missed by 0.4 eV per atom on average, and a compound carries its elements' errors in proportion.", "The states at the Fermi level are averaged over about 0.1 eV.", "A label such as Ge1 counts that element's sites, in the structure's order.", "The formation energy is relative to hcp Sc (ferromagnetic in r²SCAN, unlike the real metal; the moments lower that metal by about 40 meV per Sc atom), ω-Ti (lower in r²SCAN than its usual form) and diamond Ge.", "Our list of phases has no other structure of this formula, so none was compared."], "values": {"formation_energy_eV_per_atom": -0.493, "energy_above_hull_meV_per_atom": 36, "cohesive_energy_eV_per_atom": 4.53, "band_gap_eV": 0.0, "states_at_fermi_level_per_eV_per_atom": 0.3, "unenhanced_sommerfeld_coefficient_mJ_per_K2_per_mol_of_atoms": 0.71, "density_g_per_cm3": 6.17, "volume_Å3_per_atom": 17.19, "magnetic_order": "none", "dimensions_of_bonding": 3, "is_polar": true, "nearest_neighbours_Å": {"Ge–Ge": 2.53, "Ti–Ge": 2.71, "Sc–Ge": 2.75}, "neighbours": {"Sc": "10 Ge (4 at 2.75, 4 at 2.90 and 2 at 3.12 Å)", "Ti": "10 Ge (4 at 2.71, 4 at 2.79 and 2 at 2.98 Å)", "Ge1": "4 Ge at 2.64 Å, 2 Ti at 2.79 Å and 2 Sc at 2.90 Å", "Ge2": "2 Ge at 2.53 Å, 4 Ti at 2.71 Å and 2 Sc at 3.12 Å", "Ge3": "2 Ge at 2.53 Å, 4 Sc at 2.75 Å and 2 Ti at 2.98 Å", "Ge4": "4 Ge at 2.64 Å, 2 Ti at 2.79 Å and 2 Sc at 2.90 Å"}, "shortest_distances_of_other_pairs_Å": {"Sc–Ti": 3.62, "Sc–Sc": 3.72, "Ti–Ti": 3.72}, "lowest_mixture_of_other_formulas": [{"formula": "Sc2Ti3Ge4", "space_group": "P2_1/c", "share_of_atoms": 0.5, "formation_energy_eV_per_atom": -0.86, "structure_is_from": "Alexandria"}, {"formula": "Ge", "share_of_atoms": 0.389}, {"formula": "ScGe", "space_group": "Cmcm", "share_of_atoms": 0.111, "formation_energy_eV_per_atom": -0.895, "structure_is_from": "the Materials Project"}], "energy_above_that_mixture_meV_per_atom": 36}, "structure": {"cell": {"a": 3.724, "b": 3.745, "c": 14.79}, "sites": [["Sc", "2a", 0, 0, 0], ["Ti", "2b", 0.5, 0, 0.2095], ["Ge", "2a", 0, 0, 0.35], ["Ge", "2a", 0, 0, 0.6684], ["Ge", "2b", 0.5, 0, 0.5528], ["Ge", "2b", 0.5, 0, 0.8495]], "relaxed_in": "r²SCAN", "before_relaxation": {"source": "a calculated one, made by putting other elements into a structure from the Materials Project or the Crystallography Open Database and relaxing it with the learned potential PET-OMat", "space_group": "Amm2", "cell": {"a": 3.771, "b": 3.787, "c": 14.739}, "sites": [["Sc", "2a", 0, 0, 0], ["Ti", "2b", 0.5, 0, 0.2085], ["Ge", "2a", 0, 0, 0.349], ["Ge", "2a", 0, 0, 0.6696], ["Ge", "2b", 0.5, 0, 0.5505], ["Ge", "2b", 0.5, 0, 0.8489]]}}, "notes_on_the_results": {"notes": ["The relaxed crystal is itself among the listed phases, one built by analogy with a form of ScHfGe₄.", "No lower state came from starting with parallel or opposed spins."]}, "run_times": {"relaxation_and_ground_state": ["r²SCAN single point, 10 runs: from 9 s (6 atoms, 320 k-points, light settings) to 35 s (12 atoms, 160 k-points, spin-polarised, light settings) on 4 vCPUs (AMD EPYC), summing to 3.0 min.", "r²SCAN single point, 2 runs (12 atoms, spin-polarised, light settings): 13 s (168 k-points) and 18 s (192 k-points) on 16 vCPUs (AMD EPYC).", "r²SCAN relaxation (6 atoms, 384 k-points, 5 steps): 23 s on 4 vCPUs (AMD EPYC).", "r²SCAN relaxation (6 atoms, 896 k-points, 5 steps): 17 s on 16 vCPUs (AMD EPYC).", "r²SCAN single point with band energies (6 atoms, 448 k-points, bands at 351 k-points): 12 s on 16 vCPUs (AMD EPYC).", "Together these used 30 vCPU-minutes."]}}